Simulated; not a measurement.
{"formula": "AgNi(SO4)F", "space_group": "P-1", "property": "altermagnetism and spin splitting", "method": {"name": "r²SCAN+U (U = 2.4 eV on Ni)", "program": "dft", "known_error": "Its classing of a given order agreed with a second analysis for all 137 antiferromagnets in our tests, so it is as sure as the calculated order and structure."}, "notes": ["The remaining notes are on the crystal's structure and ground state.", "In our tests on oxides of divalent Mn or Ni, the gap in r²SCAN with a U was mostly too narrow, by up to 1.8 eV.", "r²SCAN+U can choose the wrong magnetic order, or give one to a crystal that really has none."], "structure": {"cell": {"a": 5.439, "b": 5.538, "c": 7.182, "alpha": 107.72, "beta": 102.85, "gamma": 104.92}, "sites": [["Ag", "2i", 0.3445, 0.6619, 0.2089], ["Ni", "1a", 0, 0, 0], ["Ni", "1b", 0, 0, 0.5], ["S", "2i", 0.3113, 0.6831, 0.7311], ["O", "2i", 0.1115, 0.6871, 0.8428], ["O", "2i", 0.2445, 0.4072, 0.5788], ["O", "2i", 0.3192, 0.8771, 0.6254], ["O", "2i", 0.4185, 0.2395, 0.1154], ["F", "2i", -0.041, 0.1156, 0.7701]], "relaxed_in": "r²SCAN+U (U = 2.4 eV on Ni)", "starting_structure": "a calculated one from the Open Quantum Materials Database"}, "values": {"is_altermagnet": false, "largest_spin_moment_within_a_sphere_μB": 1.72}, "ground_state": {"method": "r²SCAN+U", "program": "dft", "energy_above_hull_meV_per_atom": 19, "magnetic_order": "antiferromagnetic"}, "notes_on_the_results": {"notes": ["In the calculated order, spins are opposed in all of the Ni1–Ni2 pairs at 3.59 Å. An element's sites are numbered as they come in the structure. The real crystal's pattern can be another.", "It isn't an altermagnet, since a translation takes one spin's atoms to the other's, which makes the two spins' bands the same at every k-point. None of the orders that were searched is one."]}}